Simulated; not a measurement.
{"formula": "NbPd14Ag", "space_group": "P4/mmm", "property": "orbital make-up of the electronic states", "method": {"name": "r²SCAN, with Löwdin's projections of the states", "program": "our DFT code", "known_error": "In our tests on 61 crystals, our DFT code and VASP agreed within 0.05 eV on a centre and 1 point on a share nine times in ten, but another choice of orbitals often changes a share by 10 to 60% of itself, and typically moves a centre by 0.1 eV, or by 0.3 for an early metal's d and 0.7 for a metal's p."}, "notes": ["Our DFT code projects the states on free atoms' orbitals, made orthogonal by Löwdin's method, and our own script averages over energy, so counts and shares are approximate.", "A shell's centre is the mean energy of the middle 80% of its filled states, over all its element's atoms, and its marks are the means around their 10% and 90% points. Its count includes its share of the bonds, so a formally empty shell has one too.", "Energies are from the Fermi level, and states are counted down to −12 eV, or −17 for Nb 4d. A shell may have gaps between its marks, so its centre is a mean and needn't be a level. Weight in a distant band can pull a mark far out, and the centre too.", "Densities of states are of both spins, and are converged to about 5%, except beside narrow peaks and in dips. Those at the Fermi level are averaged over about 0.1 eV, so beside a steep edge they take in its tail.", "The rest of the states lies in shells that aren't named, such as most elements' outer s, or in no orbital, as between the atoms. Most metals' empty p shells aren't projected on, so their neighbours' counts and shares take in part of that weight."], "structure": {"cell": {"a": 5.607, "c": 7.713}, "sites": [["Nb", "1a", 0, 0, 0], ["Pd", "1b", 0, 0, 0.5], ["Pd", "1d", 0.5, 0.5, 0.5], ["Pd", "2e", 0, 0.5, 0.5], ["Pd", "2f", 0, 0.5, 0], ["Pd", "8r", 0.2454, 0.2454, 0.2467], ["Ag", "1c", 0.5, 0.5, 0]], "relaxed_in": "r²SCAN", "starting_structure": "a calculated one from the Alexandria database"}, "values": {"filled_shells": {"Nb 4d": {"electrons_per_atom": 3.8, "centre_eV": -3.37, "lower_mark_eV": -5.1, "upper_mark_eV": -1.0}, "Pd 4d": {"electrons_per_atom": 9.3, "centre_eV": -2.58, "lower_mark_eV": -4.7, "upper_mark_eV": -0.6}, "Ag 4d": {"electrons_per_atom": 9.8, "centre_eV": -4.37, "lower_mark_eV": -5.4, "upper_mark_eV": -2.0}}, "states_at_the_fermi_level_per_eV_per_atom": 0.82, "mean_states_per_eV_per_atom_in_ranges_from_the_fermi_level": {"−1.5 to 0 eV": 1.63, "−0.3 to 0 eV": 1.41, "0 to 0.3 eV": 0.62, "0 to 1.5 eV": 0.48}, "shares_at_the_fermi_level_percent": {"Pd 4d": 89, "Nb 4d": 2, "the rest": 8}, "states_at_the_fermi_level_per_eV_per_atom_of_its_element": {"Nb 4d": 0.31, "Pd 4d": 0.83, "Ag 4d": 0.061}}, "ground_state": {"method": "r²SCAN", "program": "our DFT code", "energy_above_hull_meV_per_atom": 27, "magnetic_order": "none"}, "notes_on_the_results": {"notes": ["Within 1.5 eV of the Fermi level the density of states, per eV and atom and averaged over about 0.1 eV, is highest (1.97) at the lower end of that range. Within 1.5 eV of the Fermi level it is lowest (0.32) at +1.05 eV."]}, "run_times": {"this_property": ["Our DFT code, r²SCAN single point with density of states (16 atoms, 245 k-points, 1,296-point k-mesh for the density of states): 54 s on 16 vCPUs (Intel Xeon)."]}}